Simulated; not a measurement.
{"formula": "InGeAsS", "space_group": "P3m1", "property": "orbital make-up of the electronic states", "method": {"name": "r²SCAN+rVV10, with Löwdin's projections of the states", "program": "our DFT code", "known_error": "In our tests on 61 crystals, our DFT code and VASP agreed within 0.05 eV on a centre and 1 point on a share nine times in ten, but another choice of orbitals often changes a share by 10 to 60% of itself, and typically moves a centre by 0.1 eV, or by 0.3 for an early metal's d and 0.7 for a metal's p."}, "notes": ["Our DFT code projects the states on free atoms' orbitals, made orthogonal by Löwdin's method, and our own script averages over energy, so counts and shares are approximate.", "A shell's centre is the mean energy of the middle 80% of its filled states, over all its element's atoms, and its marks are the means around their 10% and 90% points. Its count includes its share of the bonds, so a formally empty shell has one too.", "Energies are from the valence-band top, and states are counted down to −17 eV. A shell may have gaps between its marks, so its centre is a mean and needn't be a level. Weight in a distant band can pull a mark far out, and the centre too.", "The shares of the highest filled and the lowest empty state are means over any states that are degenerate with them. Those within 0.3 eV can differ, since a flatter band nearby can outweigh that state.", "The rest of the states lies in shells that aren't named, such as most elements' outer s, or in no orbital, as between the atoms.", "These states are calculated without spin–orbit coupling, which would split In 5p."], "caution": "The crystal's structure or ground state is in some doubt; see the notes after the results.", "structure": {"cell": {"a": 3.823, "c": 7.975}, "sites": [["In", "1a", 0, 0, 0], ["Ge", "1a", 0, 0, 0.329], ["As", "1b", "1/3", "2/3", 0.468], ["S", "1c", "2/3", "1/3", 0.8502]], "relaxed_in": "r²SCAN+rVV10", "starting_structure": "a calculated one from the Alexandria database"}, "values": {"filled_shells": {"In 5s": {"electrons_per_atom": 1.0, "centre_eV": -6.56, "lower_mark_eV": -12.3, "upper_mark_eV": -2.4}, "In 5p": {"electrons_per_atom": 1.6, "centre_eV": null, "lower_mark_eV": null, "upper_mark_eV": -2.2}, "Ge 4s": {"electrons_per_atom": 1.3, "centre_eV": -9.12, "lower_mark_eV": -12.8, "upper_mark_eV": -5.4}, "Ge 4p": {"electrons_per_atom": 2.6, "centre_eV": null, "lower_mark_eV": null, "upper_mark_eV": -1.4}, "As 4s": {"electrons_per_atom": 1.7, "centre_eV": -10.57, "lower_mark_eV": -12.9, "upper_mark_eV": -4.2}, "As 4p": {"electrons_per_atom": 3.3, "centre_eV": -3.03, "lower_mark_eV": -7.5, "upper_mark_eV": -1.2}, "S 3p": {"electrons_per_atom": 4.6, "centre_eV": -3.73, "lower_mark_eV": -6.4, "upper_mark_eV": -2.1}}, "shares_within_0.3_eV_of_the_valence_band_top_percent": {"S 3p": 34, "As 4p": 29, "Ge 4p": 14, "In 5s": 8, "In 5p": 6, "As 4s": 4, "Ge 4s": 1, "the rest": 3}, "shares_within_0.3_eV_of_the_conduction_band_bottom_percent": {"As 4p": 30, "Ge 4s": 18, "In 5p": 12, "In 5s": 10, "S 3p": 9, "Ge 4p": 9, "As 4s": 3, "the rest": 9}, "shares_of_the_highest_filled_state_percent": {"S 3p": 38, "As 4p": 25, "Ge 4p": 14, "In 5s": 9, "In 5p": 6, "As 4s": 5, "Ge 4s": 1, "the rest": 2}, "shares_of_the_lowest_empty_state_percent": {"As 4p": 49, "Ge 4s": 17, "In 5p": 10, "As 4s": 7, "In 5s": 6, "the rest": 11}}, "ground_state": {"method": "r²SCAN+rVV10", "program": "our DFT code", "energy_above_hull_meV_per_atom": 56, "magnetic_order": "none"}, "notes_on_the_results": {"notes": ["Part of In 5p lies far down, among the s bands, which pull its lower mark down to −13.6 eV, and can pull its centre too, which comes out at −5.94 eV, so neither is given as a value.", "Part of Ge 4p lies far down, among the s bands, which pull its lower mark down to −10.4 eV, and can pull its centre too, which comes out at −3.92 eV, so neither is given as a value.", "The remaining notes are on the crystal's structure and ground state.", "At its size, the gap in r²SCAN+rVV10 is typically 20 to 40% too narrow, by our tests, and can be under half the real one."]}, "run_times": {"this_property": ["Our DFT code, r²SCAN+rVV10 single point with density of states (4 atoms, 324 k-points, 2,023-point k-mesh for the density of states): 27 s on 4 vCPUs (AMD EPYC)."]}}